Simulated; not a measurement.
{"material": "amorphous Co₅₆Si₁₆Zr₁₅B₁₃", "nominal_atomic_percent": {"B": 13.0, "Co": 56.0, "Si": 16.0, "Zr": 15.0}, "how_its_cells_were_made": "The learned potential PET-OMat-S 1.0 cooled 4 melts of about 100 atoms (starting temperature 3100 to 3500 K) at 86 to 97 K/ps, with its pressure corrected to DFT's, to 45% of their starting temperature, and then to 300 K in a few ps. VASP, in r²SCAN at one k-point, with collinear spin from a ferromagnetic start, then relaxed each glass's atoms and volume at 0 K. So fast a quench leaves more disorder than a real glass has, and the composition may really crystallise or unmix.", "cell": "Number 2 of 3. One cell's values scatter about the glass's.", "atoms_in_the_cell": {"B": 13, "Co": 57, "Si": 16, "Zr": 15}, "structure": {"method": "A learned potential's quench, relaxed in r²SCAN by VASP.", "cubic_cell_side_angstrom": 10.624, "positions_angstrom": {"B": [[2.74, 3.55, 8.25], [1.63, 10.23, 5.71], [3.53, 10.32, 8.49], [5.19, 7.18, 7.21], [4.44, 5.49, 9.77], [7.45, 5.72, 0.65], [4.78, 0.77, 7.82], [6.31, 8.16, 2.05], [0.83, 9.44, 9.46], [4.48, 6.47, 5.81], [1.83, 10.6, 8.56], [8.66, 0.59, 9.62], [8.8, 0.21, 1.92]], "Co": [[5.47, 4.71, 5.4], [4.92, 0.23, 9.93], [8.76, 2.03, 5.49], [1.18, 8.51, 0.75], [3.63, 0.17, 1.86], [6.1, 2.48, 4.27], [9.09, 5.68, 10.0], [4.95, 7.31, 9.18], [3.06, 1.61, 8.76], [9.82, 10.03, 0.43], [4.92, 8.87, 0.68], [3.13, 0.27, 6.68], [10.5, 9.74, 2.75], [0.51, 9.52, 7.29], [9.05, 4.62, 6.49], [8.63, 4.53, 1.83], [4.09, 5.44, 7.61], [4.42, 3.59, 9.34], [0.79, 7.15, 3.03], [10.54, 0.7, 9.01], [7.38, 6.58, 2.7], [0.74, 7.33, 9.22], [2.91, 7.53, 4.54], [6.45, 1.99, 10.48], [2.34, 2.41, 2.27], [1.41, 4.3, 6.86], [9.29, 8.11, 4.06], [6.83, 8.68, 4.07], [8.64, 8.81, 6.24], [6.97, 7.98, 7.56], [5.01, 2.53, 2.04], [5.28, 6.52, 1.13], [5.0, 9.39, 7.65], [3.06, 7.27, 1.96], [3.96, 3.86, 3.74], [8.9, 1.76, 0.63], [1.72, 0.67, 3.91], [1.01, 8.71, 4.77], [2.9, 9.27, 10.0], [7.08, 0.28, 8.39], [7.22, 7.61, 0.2], [7.4, 10.32, 0.24], [8.82, 6.49, 7.86], [3.51, 9.89, 4.62], [8.12, 9.0, 2.09], [10.27, 10.5, 5.17], [1.88, 3.28, 4.43], [4.63, 8.65, 3.05], [6.0, 4.33, 0.65], [2.95, 5.27, 5.52], [1.19, 6.06, 0.76], [1.0, 2.91, 8.93], [5.11, 8.33, 5.49], [2.32, 5.18, 9.24], [7.99, 4.08, 4.12], [4.74, 6.33, 3.67], [0.48, 4.55, 2.81]], "Si": [[10.41, 3.84, 5.02], [2.36, 5.59, 3.41], [6.28, 9.07, 9.43], [6.05, 2.35, 8.27], [6.01, 4.63, 2.96], [9.1, 0.31, 7.11], [7.32, 2.68, 2.1], [3.8, 1.98, 0.28], [0.1, 5.1, 8.53], [3.03, 7.03, 10.32], [7.07, 3.39, 6.24], [3.99, 1.49, 3.87], [2.15, 9.21, 2.74], [8.4, 10.44, 4.04], [9.45, 5.83, 3.69], [7.99, 3.76, 10.5]], "Zr": [[8.91, 2.76, 8.3], [1.36, 0.68, 0.53], [0.09, 6.75, 6.14], [6.58, 5.22, 8.55], [0.16, 3.69, 0.4], [10.06, 1.93, 3.15], [9.6, 7.19, 1.29], [4.08, 2.82, 6.38], [7.25, 6.41, 5.45], [2.81, 8.02, 7.36], [3.3, 4.55, 1.13], [0.88, 1.73, 6.62], [6.2, 0.31, 5.83], [6.14, 0.17, 2.42], [9.08, 8.79, 9.01]]}}, "density": {"method": "The volume that VASP's r²SCAN gave after the learned potential's quench.", "known_error": "Against 31 measured amorphous metals it was 3% high on average, and its root-mean-square error in a change was 9%.", "g_per_cm3": 7.36}}